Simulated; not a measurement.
{"formula": "CaSn4", "space_group": "Imma", "property": "Mössbauer parameters", "of": {"nucleus": "119Sn"}, "method": {"name": "r²SCAN", "program": "dft", "known_error": "In our tests its isomer shifts missed 27 measured ones by 0.12 mm/s on average, and its splittings were typically a quarter off, and too large for tin(II)."}, "notes": ["The parameters are for atoms at rest. Velocities are for the γ ray of 23.87 keV. The splitting has the sign of eQVzz, for the excited level's tabulated quadrupole moment Q of −132 mb (Stone, IAEA, INDC(NDS)-0833, 2021). A site's number counts its element's sites in the structure's order.", "The isomer shift is against CaSnO₃ or SnO₂, from the density at the nucleus by a straight line that is fitted to the measured shifts of 27 sites. How well it ranks similar crystals hasn't been tested.", "Spin–orbit coupling is left out, which can move the gradients at and beside Sn. In our tests it moved some heavy elements' by next to nothing, and Bi's in Bi₂Se₃ by over half.", "Where the asymmetry is near 1, the signs and Vzz's axis say little.", "The remaining notes are on the crystal's structure and ground state.", "r²SCAN puts grey tin, the reference for Sn, about 0.1 eV per atom too far below white tin, the metal (against the real difference in Mehl et al., arXiv:2010.07168). So a metal's formation energy can be about 0.1 eV too high for each Sn atom, as our fit to measured intermetallics also finds, with a wide scatter. That changes its energy above the hull only where elemental Sn is a competing phase."], "caution": "The crystal's structure or ground state is in some doubt; see the notes after the results.", "structure": {"cell": {"a": 4.783, "b": 6.715, "c": 17.099}, "sites": [["Ca", "4e", 0, 0.25, 0.3855], ["Sn", "4a", 0, 0, 0], ["Sn", "4e", 0, 0.25, 0.5869], ["Sn", "8h", 0, 0.031, 0.8075]], "relaxed_in": "r²SCAN", "starting_structure": "a calculated one from the Alexandria database"}, "values": {"sites": {"Sn1": {"isomer_shift_mm_per_s": 2.62, "quadrupole_splitting_mm_per_s": -0.66, "Vzz_1e21_V_per_m2": 7.72, "asymmetry": 0.43, "Vzz_axis": "at 47° to its shortest bond (to Sn)"}, "Sn2": {"isomer_shift_mm_per_s": 2.72, "quadrupole_splitting_mm_per_s": 0.82, "Vzz_1e21_V_per_m2": 8.63, "asymmetry": 0.99}, "Sn3": {"isomer_shift_mm_per_s": 2.46, "quadrupole_splitting_mm_per_s": -0.77, "Vzz_1e21_V_per_m2": 8.91, "asymmetry": 0.5, "Vzz_axis": "at 72° to its shortest bond (to Sn)"}}, "mean_isomer_shift_mm_per_s": 2.56}, "ground_state": {"method": "r²SCAN", "program": "dft", "energy_above_hull_meV_per_atom": 104, "magnetic_order": "none"}, "notes_on_the_results": {"notes": ["At Sn2 the asymmetry is so near 1 that the quadrupole splitting and Vzz have no sign.", "By Löwdin's projections, Sn1's valence shell holds 1.59 s and 2.50 p electrons, of which the p orbital along the axis of Vzz holds 0.74 electrons, and the two across it 0.88 each on average; Sn2's valence shell holds 1.63 s and 2.45 p electrons, of which the p orbital along the axis of Vzz holds 0.72 electrons, and the two across it 0.86 each on average; Sn3's valence shell holds 1.54 s and 2.60 p electrons, of which the p orbital along the axis of Vzz holds 0.80 electrons, and the two across it 0.90 each on average. These counts move charge from anions to cations, so they compare only between sites with like neighbours, and to about 0.03 electron. In our tests an imbalance of under 0.2 electron followed the gradient poorly. In a few test crystals an s electron was worth about +3.6 mm/s of shift, and a p electron −0.4.", "The remaining notes are on the crystal's structure and ground state.", "Another structure of this formula, one built by analogy in space group Cmcm, lies 27 meV per atom below the crystal."]}, "run_times": {"this_property": ["r²SCAN single point with electric field gradients, 2 runs (10 atoms): 26 s (800 k-points) and 32 s (1,600 k-points) on 16 vCPUs (Intel Xeon).", "r²SCAN single point (10 atoms, 432 k-points): 15 s on 16 vCPUs (Intel Xeon).", "Together these used 19 vCPU-minutes."]}}